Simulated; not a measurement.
{"subject": "A step of wet etching: the Ta–O bond of TaO(OH)₂–OTaO(OH)₂, attacked in water by oxalic acid, with 3 further water molecules", "context": "The cluster is a free molecule that stands for one site of Ta₂O₅, with no lattice to hold it. A metal starts with at most four neighbours here, fewer than it has in many solids, and so may react far more easily than its film. Its levels include its uptake of water, which is taken to be fast, so they aren't like for like with a nonmetal's. It can take up only the case's own few waters, which it shares with any second metal, so it may still have too few. The etchant is met in oxalic acid. Clusters and etchants are crossed systematically, so this needn't be a workable etch, and one step's rate isn't a film's etch rate.", "cluster_smiles": "[O]=[Ta]([OH])([OH])[O:2][Ta:1](=[O])([OH])[OH]", "etchant_smiles": "[OH:3]C(=O)C(O)=O", "numbered_atoms": "1 is the centre, 2 leaves it, and 3 or an atom like it attacks. Protons on N, O, S and halogens are free to move, so the names are of the starting forms.", "total_charge": 0, "method": {"search": "A learned potential (OrbMol-v2), with a correction for the solvent that we fitted to DFT, searched at random for the complexes, intermediates and saddles, with protons passing directly or by way of the other molecules. It kept only paths on which the named etchant breaks the named bond, though a water may bind the centre too, and which leave the cluster's other bonds whole. So an attack by another of the molecules, on another bond or on a capping group may be faster. It also left out structures with a further bridge to a metal, which can be much lower. Most of that search ran on a quicker network that we taught to copy the potential, which then refined the lowest. A second search tried more of the waters on each metal, and other ways of sharing them and their protons, at the minima and saddles of the likelier paths, and a third did so again at those that then seemed to decide the barrier. DFT converged those that seemed clearly lower, and ωB97M-V chose among them. B3LYP-D4 binds each of a metal's ligands about 10 kJ/mol more weakly than ωB97M-V. That, and its liking for H₃O⁺, were then allowed for in choosing those forms, the paths and the side wells. All structures are closed shells, so no path by way of radicals, or of the solid's own electrons and holes, was searched.", "structures_and_vibrations": "B3LYP-D4 in PySCF, in a C-PCM continuum of water with SMD's radii (but at least 2 Å for metals), then converged the lowest candidates, followed each saddle downhill to both its ends by relaxations in short steps, and gave the vibrations, by differences of its forces. Its basis is def2-SVP on H to F, and def2-TZVP on heavier atoms without the main groups' f functions, with diffuse functions on N, chalcogens and halogens. Every structure, vibration and energy here is from DFT or beyond. ", "energies": "Final energies are single points by PySCF, in the def2-TZVPD basis with density fitting, in SMD's continuum of water at 25 °C, with SMD18's radii for Br and I and at least 2 Å for each metal. Elements past Kr have def2's scalar-relativistic core potentials, and there is no other relativity, no spin–orbit coupling and no counterpoise correction. The second continuum is C-PCM, with 1.2 times the van der Waals radii (1.32 Å for H, and at least 2.4 Å for metals) and no surface tensions. The values in a vacuum are on the same structures. There most ions with two or more negative charges don't bind their last electrons, which only the basis holds in. CCSD(T) is a composite estimate of its basis limit in a vacuum, with ωB97M-V's solvation energy added: Hartree–Fock in quadruple zeta, MP2's correlation extrapolated from triple and quadruple zeta (both by PySCF), and Psi4's DLPNO-CCSD(T) less its local MP2 in triple zeta, with its normal cut-offs, but for a tight one on pairs and looser ones on triples. The bases are jun-cc-pV(n+d)Z for H, B to F and Al to Cl, cc-pwCVnZ for the d block, and aug-cc-pwCVnZ less its highest diffuse shell for the heavier p block, with core potentials from Cu on. The d block's outer cores and the heavier p block's d shells are correlated, and other cores are frozen. On 14 small reactions of ours, the local approximation was 0.014 eV (0.6% of their mean size) from canonical CCSD(T) on average, and at most 0.04 eV (3%), and bound every complex a little too weakly.", "charges_and_bond_orders": "Charges, Wiberg's bond orders (both in intrinsic atomic orbitals) and frontier levels are ωB97M-V's in SMD. Atoms are numbered by their lines in that point's own structure, and angles are in degrees.", "free_energies": "A free energy adds to each method's energy the zero-point and thermal terms of a rigid rotor and harmonic oscillator, with Grimme's free-rotor entropy for soft modes, at 1 mol/L. Each state is the lowest arrangement that was found for it, with no symmetry number or entropy of conformers, so values are for one bond. Changes of conformer and of hydrogen bonds, the moves of protons away from an intermediate's centre or within the reactants' and products' complexes, and a metal's uptake of water are all taken to be fast.", "barriers_and_rates": "The barrier is the largest rise in free energy along the path, from the separate reactants, their complex, or any intermediate that is reached before that rise's top. B3LYP-D4, with estimated thermal terms, judges which minima off the path are so reached. But where such a minimum seemed deep enough to raise the barrier, and its way in lay within about 30 kJ/mol of that top, ωB97M-V at 25 °C settles it for all methods. Every method's barrier is along the path that is lowest by ωB97M-V, which needn't be its own lowest. Rates are Eyring's, with no tunnelling or recrossing. The continuum is that of pure water at 25 °C at every temperature, which is a rough stand-in for a hot or concentrated bath, and its own entropy is counted in the energy. Bringing molecules together costs a gas's entropy here, so a barrier from the separate reactants probably grows too fast with temperature, by roughly 15 kJ/mol in 100 K, and these rates give no reliable activation energy."}, "known_errors": "These calculations missed their check against measurements, in every method. On 31 measured rates of molecules in water, ωB97M-V's barriers are 13 kJ/mol (17%) off on average, which is over a hundredfold in rate. It orders 49 of 53 clearly different pairs of molecules' rates rightly, but its differences are about as far off as the measured ones are large. Against 19 etch rates of Si, Ge and their compounds, each taken as one site's barrier, it's 27 kJ/mol (30%) off, and orders only 16 of 21 clear pairs rightly, so it doesn't predict selectivities. Its 22 activation energies are 30 kJ/mol (51%) too low on average. No molecule tested an oxidation, fluoride's attack on Si, or any bond of Si or Ge but Si–O, and nothing tested HfO₂, ZrO₂, a low-k film or any III–V compound but AlN. For metals, ωB97M-V's barriers are 15 kJ/mol (29%) too low on average for eight exchanges on dissolved Al and Ga. Against nine etch rates of metals' oxides they are 44 (54%) too low, and order only 8 of 14 clear pairs rightly. In our own tests, three new searches in place of the one, with an earlier and less thorough way of following them up, moved 102 barriers by 4 kJ/mol (6%) on average, 13 of them by over 10, and by at most 26. Converging and vibrating the structures again in a triple-zeta basis on every atom moved 21 smaller cases' barriers by 1.2 kJ/mol (1.4%) on average, and by at most 4. The forces leave out the grid's response. Adding it, on a finer grid, moved 34 structures' free energies by 0.3 kJ/mol on average (0.4% of a typical barrier), and by at most 3.", "separate_reactants": {"about": "The zero of every level is the cluster alone at 1 mol/L, and the etchant together with its waters at 1 mol/L, each in the continuum. Its metal has taken up no more water there, so the other levels include any that it then binds.", "cluster": {"centre": "Ta6", "centre's_charge": 2.02, "centre's_neighbours": [{"atoms": "Ta6–O5", "group": "O(Ta), which leaves", "length_ang": 1.925, "bond_order": 0.86, "charge": -0.82, "hydrogen_bonds_accepted": 0}, {"atoms": "Ta6–O7", "group": "O", "length_ang": 1.758, "bond_order": 1.72, "charge": -0.82, "hydrogen_bonds_accepted": 0, "angle_from_the_leaving_atom": 108}, {"atoms": "Ta6–O8", "group": "OH", "length_ang": 1.923, "bond_order": 0.92, "charge": -0.82, "hydrogen_bonds_accepted": 0, "angle_from_the_leaving_atom": 110}, {"atoms": "Ta6–O9", "group": "OH", "length_ang": 1.923, "bond_order": 0.91, "charge": -0.82, "hydrogen_bonds_accepted": 0, "angle_from_the_leaving_atom": 110}], "highest_filled_eV": -11.182, "lowest_empty_eV": 0.544}, "etchant_with_its_waters": {"molecules": "C₂H₂O₄ + 3 H₂O", "highest_filled_eV": -10.812, "imaginary_modes_counted_as_real_per_cm": ["71i"]}}, "mechanism": "binding first: the metal takes a new group, beside its waters or in place of one, and the bond breaks afterwards", "lowest_path_found": [{"point": "the reactants' complex", "molecules": "Ta₂H₁₁O₁₀⁺ + C₂HO₄⁻", "free_energy_at_25_C_kJ_per_mol": {"ωB97M-V": -81.2, "PBE0-D3(BJ)": -68.2, "r²SCAN-D4": -84.5, "LC-ωPBE-D3(BJ)": -84.3, "ωB97M-V in C-PCM": -104.0}, "energy_without_thermal_terms_by_ωB97M-V_kJ_per_mol": -154.7, "centre": "Ta6", "centre's_charge": 2.08, "centre's_neighbours": [{"atoms": "Ta6–O5", "group": "O(Ta), which leaves", "length_ang": 1.894, "bond_order": 0.96, "charge": -0.78, "hydrogen_bonds_accepted": 0}, {"atoms": "Ta6–O7", "group": "OH", "length_ang": 2.009, "bond_order": 0.7, "charge": -0.81, "hydrogen_bonds_accepted": 1, "angle_from_the_leaving_atom": 91}, {"atoms": "Ta6–O8", "group": "OH", "length_ang": 1.942, "bond_order": 0.9, "charge": -0.81, "hydrogen_bonds_accepted": 0, "angle_from_the_leaving_atom": 122}, {"atoms": "Ta6–O9", "group": "OH", "length_ang": 1.901, "bond_order": 0.99, "charge": -0.79, "hydrogen_bonds_accepted": 0, "angle_from_the_leaving_atom": 120}, {"atoms": "Ta6–O18", "group": "OH", "length_ang": 1.992, "bond_order": 0.74, "charge": -0.81, "hydrogen_bonds_accepted": 1, "angle_from_the_leaving_atom": 87}]}, {"point": "saddle 1", "what": "Between the two ends of its descents, Ta6–O10 forms.", "unstable_mode_per_cm": "66i", "that_mode_mostly_changes": ["Ta6–O10"], "free_energy_at_25_C_kJ_per_mol": {"ωB97M-V": -79.0, "PBE0-D3(BJ)": -61.9, "r²SCAN-D4": -81.5, "LC-ωPBE-D3(BJ)": -80.8, "ωB97M-V in C-PCM": -112.4}, "energy_without_thermal_terms_by_ωB97M-V_kJ_per_mol": -154.2, "centre": "Ta6", "centre's_charge": 2.06, "centre's_neighbours": [{"atoms": "Ta6–O5", "group": "O(Ta), which leaves", "length_ang": 1.915, "bond_order": 0.89, "charge": -0.79, "hydrogen_bonds_accepted": 0}, {"atoms": "Ta6–O7", "group": "OH", "length_ang": 2.017, "bond_order": 0.68, "charge": -0.81, "hydrogen_bonds_accepted": 1, "angle_from_the_leaving_atom": 89}, {"atoms": "Ta6–O8", "group": "OH", "length_ang": 1.921, "bond_order": 0.94, "charge": -0.79, "hydrogen_bonds_accepted": 0, "angle_from_the_leaving_atom": 139}, {"atoms": "Ta6–O9", "group": "OH", "length_ang": 1.903, "bond_order": 1.0, "charge": -0.76, "hydrogen_bonds_accepted": 0, "angle_from_the_leaving_atom": 112}, {"atoms": "Ta6–O10", "group": "O(C)", "length_ang": 3.017, "bond_order": 0.05, "charge": -0.64, "hydrogen_bonds_accepted": 1, "angle_from_the_leaving_atom": 75}, {"atoms": "Ta6–O16", "group": "OH", "length_ang": 1.994, "bond_order": 0.74, "charge": -0.81, "hydrogen_bonds_accepted": 1, "angle_from_the_leaving_atom": 85}]}, {"point": "intermediate 1", "what": "an intermediate with the bond whole, and a new group other than water on the metal", "molecules": "Ta₂C₂H₁₂O₁₄", "free_energy_at_25_C_kJ_per_mol": {"ωB97M-V": -116.4, "PBE0-D3(BJ)": -91.0, "r²SCAN-D4": -112.6, "LC-ωPBE-D3(BJ)": -117.2, "ωB97M-V in C-PCM": -156.1}, "energy_without_thermal_terms_by_ωB97M-V_kJ_per_mol": -194.5, "centre": "Ta6", "centre's_charge": 2.0, "centre's_neighbours": [{"atoms": "Ta6–O5", "group": "O(Ta), which leaves", "length_ang": 1.939, "bond_order": 0.83, "charge": -0.79, "hydrogen_bonds_accepted": 0}, {"atoms": "Ta6–O7", "group": "OH", "length_ang": 1.981, "bond_order": 0.76, "charge": -0.8, "hydrogen_bonds_accepted": 1, "angle_from_the_leaving_atom": 85}, {"atoms": "Ta6–O8", "group": "OH₂", "length_ang": 2.256, "bond_order": 0.32, "charge": -0.71, "hydrogen_bonds_accepted": 0, "angle_from_the_leaving_atom": 81}, {"atoms": "Ta6–O9", "group": "OH", "length_ang": 1.915, "bond_order": 0.97, "charge": -0.77, "hydrogen_bonds_accepted": 0, "angle_from_the_leaving_atom": 164}, {"atoms": "Ta6–O14", "group": "O(C)", "length_ang": 2.082, "bond_order": 0.52, "charge": -0.62, "hydrogen_bonds_accepted": 0, "angle_from_the_leaving_atom": 88}, {"atoms": "Ta6–O17", "group": "OH", "length_ang": 1.912, "bond_order": 0.97, "charge": -0.77, "hydrogen_bonds_accepted": 0, "angle_from_the_leaving_atom": 99}]}, {"point": "saddle 2", "what": "Between the two ends of its descents, Ta6–O12 forms.", "unstable_mode_per_cm": "88i", "that_mode_mostly_changes": ["Ta6–O12"], "free_energy_at_25_C_kJ_per_mol": {"ωB97M-V": -82.9, "PBE0-D3(BJ)": -53.4, "r²SCAN-D4": -77.1, "LC-ωPBE-D3(BJ)": -81.8, "ωB97M-V in C-PCM": -113.3}, "energy_without_thermal_terms_by_ωB97M-V_kJ_per_mol": -162.0, "centre": "Ta6", "centre's_charge": 1.99, "centre's_neighbours": [{"atoms": "Ta6–O5", "group": "O(Ta), which leaves", "length_ang": 1.882, "bond_order": 1.02, "charge": -0.74, "hydrogen_bonds_accepted": 0}, {"atoms": "Ta6–O7", "group": "OH", "length_ang": 1.942, "bond_order": 0.9, "charge": -0.77, "hydrogen_bonds_accepted": 1, "angle_from_the_leaving_atom": 88}, {"atoms": "Ta6–O8", "group": "OH", "length_ang": 1.935, "bond_order": 0.92, "charge": -0.79, "hydrogen_bonds_accepted": 0, "angle_from_the_leaving_atom": 97}, {"atoms": "Ta6–O9", "group": "OH", "length_ang": 1.984, "bond_order": 0.75, "charge": -0.8, "hydrogen_bonds_accepted": 1, "angle_from_the_leaving_atom": 94}, {"atoms": "Ta6–O12", "group": "O(C)", "length_ang": 3.075, "bond_order": 0.05, "charge": -0.66, "hydrogen_bonds_accepted": 1, "angle_from_the_leaving_atom": 62}, {"atoms": "Ta6–O14", "group": "O(C)", "length_ang": 2.122, "bond_order": 0.47, "charge": -0.64, "hydrogen_bonds_accepted": 0, "angle_from_the_leaving_atom": 120}, {"atoms": "Ta6–O17", "group": "OH₂", "length_ang": 2.303, "bond_order": 0.28, "charge": -0.7, "hydrogen_bonds_accepted": 0, "angle_from_the_leaving_atom": 167}]}, {"point": "intermediate 2", "what": "an intermediate with the bond whole, and a new group other than water on the metal", "molecules": "Ta₂C₂H₁₀O₁₃ + H₂O", "free_energy_at_25_C_kJ_per_mol": {"ωB97M-V": -153.8, "PBE0-D3(BJ)": -129.9, "r²SCAN-D4": -149.1, "LC-ωPBE-D3(BJ)": -155.7, "ωB97M-V in C-PCM": -195.3}, "energy_without_thermal_terms_by_ωB97M-V_kJ_per_mol": -226.5, "centre": "Ta6", "centre's_charge": 2.0, "centre's_neighbours": [{"atoms": "Ta6–O5", "group": "O(Ta), which leaves", "length_ang": 1.889, "bond_order": 0.99, "charge": -0.77, "hydrogen_bonds_accepted": 0}, {"atoms": "Ta6–O7", "group": "OH", "length_ang": 1.957, "bond_order": 0.84, "charge": -0.79, "hydrogen_bonds_accepted": 1, "angle_from_the_leaving_atom": 95}, {"atoms": "Ta6–O8", "group": "OH", "length_ang": 1.988, "bond_order": 0.76, "charge": -0.81, "hydrogen_bonds_accepted": 1, "angle_from_the_leaving_atom": 90}, {"atoms": "Ta6–O9", "group": "OH", "length_ang": 1.927, "bond_order": 0.93, "charge": -0.79, "hydrogen_bonds_accepted": 0, "angle_from_the_leaving_atom": 105}, {"atoms": "Ta6–O10", "group": "O(C)", "length_ang": 2.122, "bond_order": 0.47, "charge": -0.63, "hydrogen_bonds_accepted": 0, "angle_from_the_leaving_atom": 160}, {"atoms": "Ta6–O15", "group": "O(C)", "length_ang": 2.191, "bond_order": 0.37, "charge": -0.62, "hydrogen_bonds_accepted": 1, "angle_from_the_leaving_atom": 87}]}, {"point": "saddle 3", "what": "Between the two ends of its descents, H24 moves from O18 to O5 and H27 moves from O17 to O18.", "unstable_mode_per_cm": "688i", "that_mode_mostly_changes": ["O5–H24", "O18–H24"], "free_energy_at_25_C_kJ_per_mol": {"ωB97M-V": -93.9, "PBE0-D3(BJ)": -71.8, "r²SCAN-D4": -95.7, "LC-ωPBE-D3(BJ)": -98.7, "ωB97M-V in C-PCM": -132.9}, "energy_without_thermal_terms_by_ωB97M-V_kJ_per_mol": -160.8, "centre": "Ta6", "centre's_charge": 2.01, "centre's_neighbours": [{"atoms": "Ta6–O5", "group": "O(Ta), which leaves", "length_ang": 2.006, "bond_order": 0.69, "charge": -0.83, "hydrogen_bonds_accepted": 1}, {"atoms": "Ta6–O7", "group": "OH", "length_ang": 1.97, "bond_order": 0.8, "charge": -0.78, "hydrogen_bonds_accepted": 1, "angle_from_the_leaving_atom": 86}, {"atoms": "Ta6–O8", "group": "OH", "length_ang": 1.936, "bond_order": 0.92, "charge": -0.79, "hydrogen_bonds_accepted": 0, "angle_from_the_leaving_atom": 167}, {"atoms": "Ta6–O9", "group": "OH", "length_ang": 1.902, "bond_order": 1.01, "charge": -0.75, "hydrogen_bonds_accepted": 0, "angle_from_the_leaving_atom": 97}, {"atoms": "Ta6–O10", "group": "O(C)", "length_ang": 2.12, "bond_order": 0.47, "charge": -0.62, "hydrogen_bonds_accepted": 1, "angle_from_the_leaving_atom": 84}, {"atoms": "Ta6–O15", "group": "O(C)", "length_ang": 2.136, "bond_order": 0.45, "charge": -0.64, "hydrogen_bonds_accepted": 0, "angle_from_the_leaving_atom": 89}], "other_changing_bonds": [{"atoms": "O5–H24", "length_ang": 1.281, "bond_order": 0.34}, {"atoms": "O17–H27", "length_ang": 1.6, "bond_order": 0.15}, {"atoms": "O18–H24", "length_ang": 1.156, "bond_order": 0.47}]}, {"point": "intermediate 3", "what": "an intermediate with the bond whole, and a new group other than water on the metal", "molecules": "Ta₂C₂H₁₀O₁₃ + H₂O", "free_energy_at_25_C_kJ_per_mol": {"ωB97M-V": -128.5, "PBE0-D3(BJ)": -101.1, "r²SCAN-D4": -121.9, "LC-ωPBE-D3(BJ)": -130.3, "ωB97M-V in C-PCM": -162.5}, "energy_without_thermal_terms_by_ωB97M-V_kJ_per_mol": -205.2, "centre": "Ta6", "centre's_charge": 2.01, "centre's_neighbours": [{"atoms": "Ta6–O5", "group": "OH(Ta), which leaves", "length_ang": 2.113, "bond_order": 0.48, "charge": -0.8, "hydrogen_bonds_accepted": 0}, {"atoms": "Ta6–O7", "group": "OH", "length_ang": 1.93, "bond_order": 0.91, "charge": -0.77, "hydrogen_bonds_accepted": 1, "angle_from_the_leaving_atom": 91}, {"atoms": "Ta6–O8", "group": "OH", "length_ang": 1.89, "bond_order": 1.06, "charge": -0.76, "hydrogen_bonds_accepted": 0, "angle_from_the_leaving_atom": 86}, {"atoms": "Ta6–O9", "group": "OH", "length_ang": 1.909, "bond_order": 0.99, "charge": -0.76, "hydrogen_bonds_accepted": 0, "angle_from_the_leaving_atom": 169}, {"atoms": "Ta6–O10", "group": "O(C)", "length_ang": 2.12, "bond_order": 0.48, "charge": -0.62, "hydrogen_bonds_accepted": 1, "angle_from_the_leaving_atom": 82}, {"atoms": "Ta6–O14", "group": "O(C)", "length_ang": 2.132, "bond_order": 0.45, "charge": -0.64, "hydrogen_bonds_accepted": 0, "angle_from_the_leaving_atom": 81}]}, {"point": "saddle 4", "what": "Between the two ends of its descents, Ta6–O5 breaks.", "unstable_mode_per_cm": "61i", "that_mode_mostly_changes": ["O5–Ta6"], "free_energy_at_25_C_kJ_per_mol": {"ωB97M-V": -92.4, "PBE0-D3(BJ)": -71.5, "r²SCAN-D4": -86.8, "LC-ωPBE-D3(BJ)": -90.5, "ωB97M-V in C-PCM": -118.9}, "energy_without_thermal_terms_by_ωB97M-V_kJ_per_mol": -168.2, "centre": "Ta6", "centre's_charge": 1.96, "centre's_neighbours": [{"atoms": "Ta6–O5", "group": "OH(Ta), which leaves", "length_ang": 3.148, "bond_order": 0.04, "charge": -0.78, "hydrogen_bonds_accepted": 0}, {"atoms": "Ta6–O7", "group": "O", "length_ang": 1.744, "bond_order": 1.82, "charge": -0.73, "hydrogen_bonds_accepted": 0, "angle_from_the_leaving_atom": 169}, {"atoms": "Ta6–O8", "group": "OH", "length_ang": 1.967, "bond_order": 0.78, "charge": -0.79, "hydrogen_bonds_accepted": 1, "angle_from_the_leaving_atom": 80}, {"atoms": "Ta6–O9", "group": "OH", "length_ang": 1.956, "bond_order": 0.82, "charge": -0.8, "hydrogen_bonds_accepted": 1, "angle_from_the_leaving_atom": 82}, {"atoms": "Ta6–O10", "group": "O(C)", "length_ang": 2.117, "bond_order": 0.47, "charge": -0.63, "hydrogen_bonds_accepted": 0, "angle_from_the_leaving_atom": 67}, {"atoms": "Ta6–O14", "group": "O(C)", "length_ang": 2.107, "bond_order": 0.49, "charge": -0.63, "hydrogen_bonds_accepted": 0, "angle_from_the_leaving_atom": 69}]}, {"point": "the products' complex", "molecules": "TaC₂H₄O₈⁻ + TaH₈O₆⁺", "free_energy_at_25_C_kJ_per_mol": {"ωB97M-V": -119.3, "PBE0-D3(BJ)": -93.4, "r²SCAN-D4": -114.5, "LC-ωPBE-D3(BJ)": -122.2, "ωB97M-V in C-PCM": -160.2}, "energy_without_thermal_terms_by_ωB97M-V_kJ_per_mol": -187.7, "centre": "Ta6", "centre's_charge": 2.01, "centre's_neighbours": [{"atoms": "Ta6–O5", "group": "OH₂(Ta), which leaves", "length_ang": 3.985, "bond_order": 0, "charge": -0.71, "hydrogen_bonds_accepted": 0}, {"atoms": "Ta6–O7", "group": "OH", "length_ang": 1.998, "bond_order": 0.7, "charge": -0.81, "hydrogen_bonds_accepted": 1}, {"atoms": "Ta6–O8", "group": "OH", "length_ang": 1.93, "bond_order": 0.93, "charge": -0.79, "hydrogen_bonds_accepted": 0}, {"atoms": "Ta6–O9", "group": "OH", "length_ang": 1.953, "bond_order": 0.83, "charge": -0.78, "hydrogen_bonds_accepted": 1}, {"atoms": "Ta6–O10", "group": "O(C)", "length_ang": 2.121, "bond_order": 0.47, "charge": -0.63, "hydrogen_bonds_accepted": 0}, {"atoms": "Ta6–O14", "group": "O(C)", "length_ang": 2.159, "bond_order": 0.41, "charge": -0.61, "hydrogen_bonds_accepted": 1}, {"atoms": "Ta6–O18", "group": "OH", "length_ang": 1.891, "bond_order": 1.04, "charge": -0.74, "hydrogen_bonds_accepted": 0}]}], "barrier": {"at_25_C_kJ_per_mol": {"ωB97M-V": 61.4, "PBE0-D3(BJ)": 58.5, "r²SCAN-D4": 62.2, "LC-ωPBE-D3(BJ)": 65.2, "ωB97M-V in C-PCM": 76.4}, "range_over_the_methods_kJ_per_mol": 17.9, "that_range_as_percent_of_ωB97M-V's_barrier": 29, "by_ωB97M-V_it_runs": "from intermediate 2 to saddle 4", "its_parts_by_ωB97M-V_kJ_per_mol": {"energy_in_a_vacuum": 82.5, "the_continuum": -24.3, "zero_point_energy": 1.7, "thermal_enthalpy": -2.2, "minus_T_times_entropy": 3.6}, "the_same_rise_by_the_structures'_B3LYP-D4_kJ_per_mol": 63.8}, "rates": [{"celsius": 25, "barrier_by_ωB97M-V_kJ_per_mol": 61.4, "log10_of_the_rate_per_second_with_1_mol_per_L_of_etchant": {"ωB97M-V": 2.0, "PBE0-D3(BJ)": 2.6, "r²SCAN-D4": 1.9, "LC-ωPBE-D3(BJ)": 1.4, "ωB97M-V in C-PCM": -0.6}}, {"celsius": 80, "barrier_by_ωB97M-V_kJ_per_mol": 62.2, "log10_of_the_rate_per_second_with_1_mol_per_L_of_etchant": {"ωB97M-V": 3.7, "PBE0-D3(BJ)": 4.1, "r²SCAN-D4": 3.5, "LC-ωPBE-D3(BJ)": 3.1, "ωB97M-V in C-PCM": 1.4}}], "net_reaction": {"about": "That bond's reaction with the neutral reagent, between separate molecules in the continuum with no explicit water, each at 1 mol/L but for water, which is pure. Against eight measured equilibria, ωB97M-V's net reactions are 28 kJ/mol (109%) too favourable for the four in which HF replaces a borate's OH, and 6 (47%) off on average for the rest.", "smiles": "O=C(O)C(=O)O + [O]=[Ta]([OH])([OH])[O][Ta](=[O])([OH])[OH] >> O=C(O)C(=O)[O][Ta](=[O])([OH])[OH] + [O]=[Ta]([OH])([OH])[OH]", "free_energy_at_25_C_kJ_per_mol": {"ωB97M-V": 17.0, "PBE0-D3(BJ)": 17.1, "r²SCAN-D4": 17.3, "LC-ωPBE-D3(BJ)": 17.0, "CCSD(T)": 22.3, "ωB97M-V in C-PCM": 26.3}, "energy_without_thermal_terms_by_ωB97M-V_kJ_per_mol": 23.8}, "other_saddles_or_held_points": {"about": "These are the structures' own B3LYP-D4 energies, with no thermal terms, above the reactants' complex. None is on the paths above.", "list": [{"between": ["the products' complex", "an intermediate with the bond whole, and a new group other than water on the metal"], "is_a_saddle": true, "energy_kJ_per_mol": -2.3, "changing_bonds_ang": ["O–Ta 3.09"]}, {"between": ["intermediate 3", "an intermediate with the bond whole, and a new group other than water on the metal"], "is_a_saddle": true, "energy_kJ_per_mol": 10.9, "changing_bonds_ang": ["O–H 1.71", "O–H 1.31", "O–H 1.12"]}, {"between": ["the products' complex", "intermediate 2"], "is_a_saddle": true, "energy_kJ_per_mol": 28.2, "changing_bonds_ang": ["O–Ta 3.27"]}, {"between": ["intermediate 3", "an intermediate with the bond whole, and a new group other than water on the metal"], "is_a_saddle": true, "energy_kJ_per_mol": 29.0, "changing_bonds_ang": ["Ta–O 3.19"]}, {"between": ["the products' complex", "an intermediate with the bond whole, and a new group other than water on the metal"], "is_a_saddle": false, "energy_kJ_per_mol": 48.0, "changing_bonds_ang": ["O–Ta 3.74"]}, {"between": ["intermediate 1", "an intermediate with the bond whole, and a new group other than water on the metal"], "is_a_saddle": true, "energy_kJ_per_mol": 48.8, "changing_bonds_ang": ["O–H 1.22", "O–H 1.20"]}, {"between": ["an intermediate with the bond whole, and a new group other than water on the metal", "an intermediate with the bond whole, and a new group other than water on the metal"], "is_a_saddle": false, "energy_kJ_per_mol": 49.0, "changing_bonds_ang": ["Ta–O 3.74"]}, {"between": ["the reactants' complex", "an intermediate with the bond whole, and a new group other than water on the metal"], "is_a_saddle": true, "energy_kJ_per_mol": 53.4, "changing_bonds_ang": ["Ta–O 2.98"]}]}, "starts_in_the_search": 19721, "series": ["MO(OH)₂–OMO(OH)₂, in which what changes is the element M", "TaO(OH)₂–OTaO(OH)₂ with each etchant"], "structures_ang": {"the separate cluster": ["O -0.142 1.440 -2.378", "Ta -0.532 1.682 -0.681", "O -2.404 2.093 -0.513", "O 0.510 3.146 0.005", "O -0.118 0.062 0.274", "Ta 0.558 -1.716 0.570", "O 1.246 -2.305 -0.937", "O -0.866 -2.887 1.118", "O 1.922 -1.690 1.924", "H -3.028 2.115 -1.255", "H 1.171 3.635 -0.509", "H -1.169 -3.655 0.610", "H 2.852 -1.922 1.772"], "the reactants' complex": ["O 0.110 3.368 2.060", "Ta 0.787 1.846 1.102", "O 0.808 2.557 -0.650", "O 0.325 0.816 3.016", "O 0.978 -0.030 0.576", "Ta 0.319 -1.802 0.457", "O 1.006 -1.981 -1.422", "O 1.394 -3.339 0.962", "O -1.444 -2.111 -0.183", "O -1.826 0.192 -1.557", "C -1.048 0.352 -2.539", "O -0.226 1.274 -2.718", "C -1.154 -0.705 -3.654", "O -0.443 -1.801 -3.522", "O -1.877 -0.514 -4.620", "O -1.369 1.378 0.727", "O 2.628 2.127 1.570", "O -0.155 -1.658 2.387", "H -0.299 1.225 3.637", "H 0.089 -0.161 2.932", "H 1.775 -3.875 0.250", "H -1.814 -1.381 -0.743", "H -1.971 2.133 0.824", "H 0.131 -1.842 -2.671", "H -1.564 0.963 -0.174", "H 0.372 2.128 -1.445", "H -0.474 3.479 2.824", "H 3.373 1.611 1.226", "H 1.944 -1.864 -1.637", "H -0.376 -2.386 2.987"], "saddle 1": ["O 0.834 -0.491 -2.597", "Ta 0.040 1.110 -1.953", "O -1.229 2.614 -0.906", "O -1.624 -0.191 -1.233", "O 0.635 0.922 -0.113", "Ta 0.411 0.659 1.770", "O 1.984 -0.601 1.732", "O -0.440 -0.570 2.977", "O 1.313 1.983 2.797", "O -0.655 -1.853 0.485", "C 0.268 -2.621 0.088", "O 0.773 -2.683 -1.051", "C 0.812 -3.603 1.145", "O 0.508 -4.785 1.117", "O 1.608 -3.106 2.065", "O -1.286 1.675 1.516", "O 1.393 2.371 -2.463", "O -1.173 1.465 -3.408", "H -2.082 2.853 -1.302", "H 1.774 -2.097 1.950", "H -0.824 -1.376 2.587", "H -2.122 -0.650 -1.927", "H 1.018 2.908 2.822", "H 1.392 2.933 -3.252", "H -1.296 -0.896 -0.577", "H -1.396 2.359 0.056", "H 2.671 -0.469 1.060", "H -2.015 1.675 2.153", "H 0.784 -1.343 -2.079", "H -2.076 1.809 -3.459"], "intermediate 1": ["O 0.810 1.624 1.567", "Ta -0.111 2.073 -0.427", "O 0.793 3.764 -0.215", "O -0.743 2.423 -2.208", "O -0.282 0.157 -0.459", "Ta 0.029 -1.696 -0.936", "O 1.628 -1.013 -1.885", "O 1.247 -1.616 0.961", "O 0.677 -3.497 -1.013", "O -2.522 0.381 2.146", "C -1.665 -0.524 2.123", "O -0.476 -0.446 2.563", "C -2.083 -1.875 1.497", "O -1.449 -2.238 0.426", "O -2.979 -2.535 2.016", "O -1.724 2.451 0.522", "O -1.188 -1.830 -2.404", "O 1.913 1.464 -1.137", "H 1.721 4.003 -0.077", "H -1.266 1.794 -2.728", "H 0.692 -1.240 1.707", "H 1.337 -4.093 -0.634", "H 0.923 2.384 2.160", "H -1.813 -1.145 -2.689", "H -2.088 1.811 1.180", "H 1.955 0.533 -1.515", "H 0.329 0.911 2.081", "H 1.592 -2.469 1.270", "H 2.324 -1.617 -2.181", "H 2.417 2.061 -1.711"], "saddle 2": ["O 0.830 0.031 2.647", "Ta 2.329 0.109 1.046", "O 3.431 -0.992 2.146", "O 3.190 -0.069 -0.658", "O 0.759 0.865 0.159", "Ta -0.499 0.664 -1.226", "O 0.978 0.612 -2.487", "O -0.959 2.536 -1.389", "O -0.627 -1.303 -0.997", "O -3.064 -1.042 2.302", "C -2.564 -0.213 1.523", "O -1.500 0.452 1.674", "C -3.305 0.079 0.178", "O -2.570 0.541 -0.781", "O -4.515 -0.112 0.079", "O 3.069 1.762 1.668", "O -1.600 0.356 -3.225", "O 1.373 -1.872 0.573", "H 3.434 -1.842 2.609", "H 2.666 0.120 -1.466", "H -1.839 2.937 -1.343", "H -1.429 -1.843 -0.983", "H 0.893 -0.655 3.330", "H -2.548 0.176 -3.097", "H 2.872 2.636 1.295", "H 1.128 -2.418 1.337", "H -0.146 0.126 2.363", "H -1.270 -0.339 -3.819", "H 0.927 0.495 -3.447", "H 0.557 -1.799 -0.012"], "intermediate 2": ["O -1.606 -2.723 -0.548", "Ta -2.009 -1.158 0.429", "O -2.772 -1.898 2.035", "O -3.667 -0.708 -0.419", "O -0.835 -0.057 -0.685", "Ta 0.567 1.171 -0.995", "O 1.519 0.018 -2.257", "O -0.084 2.296 0.509", "O -0.112 2.344 -2.365", "O 2.407 2.197 -0.734", "C 3.296 1.819 0.127", "O 4.379 2.351 0.322", "C 2.852 0.562 0.940", "O 3.558 0.083 1.816", "O 1.692 0.129 0.570", "O 0.442 -2.598 -2.236", "O -0.148 -1.411 1.620", "O -2.056 0.795 1.524", "H -2.514 -1.901 2.968", "H -4.343 -0.106 -0.070", "H 0.440 2.903 1.050", "H -0.616 3.152 -2.183", "H -2.128 0.789 2.492", "H -0.859 -2.729 -1.222", "H 0.807 -1.683 -2.264", "H 0.219 -2.810 -3.155", "H 0.651 -0.879 1.344", "H -0.204 -1.381 2.588", "H -1.337 1.448 1.274", "H 2.461 -0.015 -2.477"], "saddle 3": ["O -1.742 -2.279 0.901", "Ta -0.185 -1.335 1.521", "O -0.076 -2.130 3.271", "O -1.091 0.264 2.113", "O 0.261 -0.354 -0.236", "Ta 0.523 1.497 -0.962", "O 1.677 1.791 0.607", "O 0.505 3.396 -1.338", "O 1.790 1.031 -2.302", "O -1.374 1.868 -0.092", "C -2.474 1.684 -0.760", "O -3.604 1.843 -0.329", "C -2.199 1.210 -2.219", "O -3.115 1.001 -3.001", "O -0.937 1.078 -2.464", "O 1.680 -0.258 2.217", "O 1.083 -2.717 0.740", "O 1.091 -2.100 -1.692", "H 0.604 -2.040 3.954", "H -1.303 1.009 1.515", "H 0.006 4.102 -0.904", "H 1.668 0.740 -3.218", "H 1.813 0.577 1.675", "H 0.661 -1.196 -1.115", "H 2.498 -0.775 2.140", "H 0.380 -2.502 -2.221", "H 1.203 -2.666 -0.854", "H 1.999 2.674 0.842", "H 1.294 -3.504 1.263", "H -2.637 -1.909 0.947"], "intermediate 3": ["O 1.235 0.491 -2.292", "Ta -0.686 0.152 -2.013", "O -0.552 2.341 -1.650", "O -1.042 0.270 -3.907", "O -0.288 0.143 0.107", "Ta 1.181 -0.698 1.371", "O 1.514 1.013 2.201", "O 2.321 -0.603 -0.134", "O 2.299 -1.764 2.493", "O 0.191 -2.487 0.812", "C -0.873 -2.888 1.443", "O -1.506 -3.901 1.200", "C -1.294 -1.903 2.578", "O -0.512 -0.874 2.654", "O -2.264 -2.127 3.286", "O -0.542 -1.752 -1.903", "O -2.531 0.428 -1.538", "O 1.275 2.988 0.114", "H -1.374 2.808 -1.430", "H -1.935 0.315 -4.282", "H 2.071 -0.217 -1.018", "H 2.367 -2.711 2.679", "H -1.059 0.454 0.607", "H 1.166 3.858 0.527", "H -0.274 -2.203 -1.078", "H 0.136 2.622 -0.962", "H 1.636 1.362 -2.432", "H -3.081 1.187 -1.300", "H 1.088 1.344 3.007", "H 1.332 2.351 0.859"], "saddle 4": ["O 2.611 -0.423 -1.187", "Ta 1.216 0.850 -1.423", "O 1.453 1.545 0.663", "O 0.765 0.472 -3.262", "O -0.267 -0.136 -0.704", "Ta -0.746 -1.362 2.156", "O -0.884 -2.326 3.603", "O 0.449 0.131 2.612", "O -2.401 -0.326 2.028", "O 0.928 -2.189 1.159", "C 0.766 -2.804 0.036", "O 1.654 -3.075 -0.765", "C -0.725 -3.147 -0.240", "O -1.510 -2.620 0.649", "O -1.068 -3.828 -1.192", "O -0.416 2.453 -1.389", "O 2.293 2.403 -1.778", "O -2.558 1.262 -0.170", "H 1.103 1.007 1.440", "H 1.222 0.887 -4.009", "H 0.929 0.169 3.454", "H -3.155 -0.478 2.620", "H -2.641 0.771 0.686", "H -3.358 1.060 -0.678", "H -1.247 2.211 -0.911", "H 2.279 1.975 0.932", "H -0.168 3.347 -1.105", "H 2.183 3.350 -1.609", "H -1.178 0.206 -0.558", "H 2.473 -1.386 -1.055"], "the products' complex": ["O -0.426 2.482 3.371", "Ta 0.771 1.762 2.050", "O 1.971 0.822 0.370", "O 1.073 3.369 1.022", "O -0.879 1.537 0.597", "Ta -0.761 -2.178 -0.841", "O -1.897 -0.775 0.016", "O -2.196 -3.446 -0.596", "O 0.302 -2.252 0.796", "O -1.511 -1.457 -2.689", "C -1.004 -0.422 -3.274", "O -1.388 0.075 -4.323", "C 0.204 0.174 -2.490", "O 0.482 -0.511 -1.422", "O 0.790 1.175 -2.869", "O 0.369 -0.063 2.370", "O 2.432 1.898 3.022", "O 0.287 -3.415 -1.815", "H 2.504 1.446 -0.149", "H 1.050 3.549 0.071", "H -3.034 -3.217 -0.167", "H 1.190 -2.642 0.802", "H -0.888 2.082 -0.205", "H -2.856 -0.712 -0.099", "H 0.315 -0.879 1.810", "H 1.448 0.292 -0.292", "H -0.545 3.432 3.531", "H 2.793 1.177 3.561", "H -1.280 0.635 0.366", "H 0.682 -3.935 -2.524"]}, "run_times": ["search by a learned potential (OrbMol-v2) plus a model of solvation, 3 runs (30 atoms): 818 to 1,062 s each on 32 vCPUs (AMD EPYC, Intel Xeon).", "convergence of saddles, with the descents to their ends, by B3LYP-D4 in C-PCM water, in PySCF, 37 runs (30 atoms): 249 to 3,337 s each on 16 vCPUs (AMD EPYC, Intel Xeon).", "relaxation of the lowest candidates by B3LYP-D4 in C-PCM water, in PySCF, 12 runs (30 atoms): 432 to 1,529 s each on 16 vCPUs (AMD EPYC, Intel Xeon).", "search by a learned potential (OrbMol-v2) plus a model of solvation, 6 runs (13 to 30 atoms): 122 to 3,043 s each on 16 vCPUs (AMD EPYC, Intel Xeon).", "vibrations by B3LYP-D4 in C-PCM water, in PySCF, 11 runs (30 atoms): 1,421 to 2,099 s each on 32 vCPUs (AMD EPYC, Intel Xeon).", "def2-TZVPD single points in PySCF, in four functionals in SMD water, and in ωB97M-V also in C-PCM and a vacuum, 18 runs (30 atoms): 1,523 to 2,487 s each on 8 vCPUs (AMD EPYC, Intel Xeon).", "relaxation of the lowest candidates by B3LYP-D4 in C-PCM water, in PySCF, 2 runs (13 atoms): 449 to 539 s each on 8 vCPUs (AMD EPYC).", "vibrations by B3LYP-D4 in C-PCM water, in PySCF, 4 runs (13 to 17 atoms): 163 to 285 s each on 16 vCPUs (AMD EPYC, Intel Xeon).", "relaxation of the lowest candidates by B3LYP-D4 in C-PCM water, in PySCF, 5 runs (8 to 17 atoms): 63 to 302 s each on 4 vCPUs (AMD EPYC).", "def2-TZVPD single points in PySCF, in four functionals in SMD water, and in ωB97M-V also in C-PCM and a vacuum, 6 runs (8 to 17 atoms): 79 to 486 s each on 4 vCPUs (AMD EPYC, Intel Xeon).", "search by a learned potential (OrbMol-v2) plus a model of solvation, 2 runs (8 atoms): 61 to 170 s each on 4 vCPUs (AMD EPYC).", "vibrations by B3LYP-D4 in C-PCM water, in PySCF, 2 runs (8 atoms): 72 to 147 s each on 4 vCPUs (AMD EPYC)."]}